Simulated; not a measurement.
{"formula": "AuGaI4", "space_group": "I-4", "property": "relaxed structure and formation energy", "method": {"name": "r²SCAN+rVV10", "program": "our DFT code"}, "notes": ["A learned potential took the relaxation's first steps, and DFT finished it. No distortion of lower symmetry was looked for, except any that an order of spins or orbitals brings, so the crystal may be unstable against one.", "The values with spin–orbit coupling rest on a further run, with no atom moved. All the others leave it out. In our tests on six compounds, our DFT code and VASP differed by 0.01 eV per atom on average in the coupling's effect on the formation energy.", "The hull is built from a list of measured and predicted phases of these elements, in the same method. Most of those were relaxed by a learned potential and then loosely by DFT, which in a few left the potential's cell as it was.", "In our tests the cohesive energies of 22 transition metals missed by 0.4 eV per atom on average, and a compound carries its elements' errors in proportion.", "The formation energy is relative to fcc Au, α-Ga and solid I₂.", "In our tests on compounds of Rh, Ir, Pd, Pt or Au with oxygen or a halogen, the gap in r²SCAN+rVV10 was typically 30 to 50% narrower than HSE06's, which may itself be too wide.", "With spin–orbit coupling a gap in r²SCAN+rVV10 is usually too narrow, so it needn't be nearer the real one than the gap without."], "values": {"formation_energy_eV_per_atom": -0.344, "energy_above_hull_meV_per_atom": 28, "cohesive_energy_eV_per_atom": 2.45, "band_gap_eV": 2.21, "gap_is_direct": true, "least_direct_gap_eV": 2.21, "density_g_per_cm3": 5.77, "volume_Å3_per_atom": 37.13, "magnetic_order": "none", "formation_energy_with_spin_orbit_eV_per_atom": -0.324, "band_gap_with_spin_orbit_eV": 1.95, "least_direct_gap_with_spin_orbit_eV": 1.95, "dimensions_of_bonding": 3, "is_polar": false, "nearest_neighbours_Å": {"Ga–I": 2.57, "Au–I": 2.78}, "neighbours": {"Au": "4 I at 2.78 Å [AuI₄ tetrahedron, angles 107 to 115°]", "Ga": "4 I at 2.57 Å [GaI₄ tetrahedron]", "I": "1 Ga at 2.57 Å and 1 Au at 2.78 Å (Ga–I–Au 105°)"}, "lowest_mixture_of_other_formulas": [{"formula": "GaI3", "space_group": "P2_1/c", "share_of_atoms": 0.667, "formation_energy_eV_per_atom": -0.543, "structure_is_from": "the Materials Project"}, {"formula": "AuI3", "space_group": "P2_1/c", "share_of_atoms": 0.222, "formation_energy_eV_per_atom": -0.049, "structure_is_by_analogy": true}, {"formula": "Au", "share_of_atoms": 0.111}], "energy_above_that_mixture_meV_per_atom": 28}, "structure": {"cell": {"a": 6.182, "c": 11.661}, "sites": [["Au", "2a", 0, 0, 0], ["Ga", "2c", 0, 0.5, 0.25], ["I", "8g", 0.2257, 0.238, 0.3727]], "relaxed_in": "r²SCAN+rVV10", "before_relaxation": {"source": "a calculated one, made by putting other elements into a structure from the Materials Project or the Crystallography Open Database and relaxing it with the learned potential PET-OMat", "space_group": "I-4", "cell": {"a": 6.614, "c": 11.734}, "sites": [["Au", "2a", 0, 0, 0], ["Ga", "2c", 0, 0.5, 0.25], ["I", "8g", 0.2259, 0.2636, 0.3744]]}}, "notes_on_the_results": {"notes": ["Through its 4 I, Au shares corners with 4 Ga. Through its 4 I, Ga shares corners with 4 Au.", "Another structure of this formula, one from Alexandria in space group C222_1, lies 7 meV per atom above the crystal.", "No moments survive from a start with parallel spins.", "The band gap is direct, at Γ."], "on_the_method": {"known_error": "On compounds with a large volume per atom in our tests, it missed measured formation enthalpies by 0.06 eV per atom and volumes by 1.7% on average. Its competing phases and elements may have used any of our builds. Put on one zero, their energies agreed within 0.13 meV per atom in nine of ten, but about one magnetic run in fifty ended in another state."}}, "run_times": {"relaxation_and_ground_state": ["Our DFT code, r²SCAN+rVV10 single point, 2 runs (6 atoms): 4 s (32 k-points) and 6 s (36 k-points, spin-polarised) on 4 vCPUs (AMD EPYC).", "Our DFT code, r²SCAN+rVV10 relaxation (6 atoms, 36 k-points, 7 steps): 21 s on 4 vCPUs (Intel Xeon).", "Our DFT code, r²SCAN+rVV10 relaxation (6 atoms, 200 k-points, 5 steps): 9 s on 16 vCPUs (AMD EPYC).", "Our DFT code, r²SCAN+rVV10 single point with band energies, 2 runs (6 atoms, 4×4×4 k-mesh): 9 s (bands at 3 k-points) and 22 s (bands at 62 k-points) on 4 vCPUs (Intel Xeon).", "Our DFT code, r²SCAN+rVV10+SOC single point with band energies (6 atoms, 32 k-points, bands at 8 k-points): 10 s on 4 vCPUs (AMD EPYC).", "Our DFT code, r²SCAN+rVV10+SOC single point with band energies (6 atoms, 32 k-points, with a search for the band edges over many further k-points): 12 s on 16 vCPUs (Intel Xeon).", "Together these used 10 vCPU-minutes."]}}